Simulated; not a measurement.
{"formula": "Pb6B10O21", "space_group": "P-1", "property": "point defect", "of": {"defect": "Pb vacancy", "site": ["Pb", "2i", 0.3438, 0.1433, 0.6986]}, "method": {"name": "r²SCAN supercell at one k-point, searched from several starting structures in PBEsol, corrected for its size, and set against HSE06's band edges", "program": "VASP 6.6.1, with our DFT code for the band edges and the permittivity, and pydefect 0.10.1 for the correction", "known_error": "This sort of defect wasn't checked systematically, but donors' levels deeper than 0.1 eV were 0.4 eV from measured ones on average, and anion vacancies' 0.6 eV, and localised holes were up to 0.8 eV too deep; formation energies were 0.5 eV off for Schottky and Frenkel pairs, nearly all in halides, and a like calculation of neutral oxygen vacancies was 0.8 eV off."}, "notes": ["Only the nearest neighbours are listed, so longer bonds may be left out. In such a compound of Pb, HSE06's gap may be too wide as well as too narrow, and the levels' depths err with it. The edges' error also passes into the formation energies of charged states, and of those with a shallow or localised carrier.", "The remaining notes are on the crystal's structure and ground state.", "The gap in r²SCAN is typically 20 to 30% too narrow, by our tests.", "With spin–orbit coupling a gap in r²SCAN is usually too narrow, so it needn't be nearer the real one than the gap without."], "caution": "Some of these results are doubtful; see the notes after them.", "structure": {"cell": {"a": 6.848, "b": 7.007, "c": 11.185, "alpha": 82.92, "beta": 78.3, "gamma": 61.16}, "sites": [["Pb", "2i", 0.0344, 0.7608, 0.5898], ["Pb", "2i", 0.241, 0.2638, 0.064], ["Pb", "2i", 0.3438, 0.1433, 0.6986], ["B", "2i", 0.1674, 0.5344, 0.2979], ["B", "2i", 0.2179, 0.869, 0.9451], ["B", "2i", 0.2768, 0.8255, 0.2415], ["B", "2i", 0.4444, 0.5672, 0.796], ["B", "2i", 0.4727, 0.3291, 0.4272], ["O", "1a", 0, 0, 0], ["O", "2i", 0.0312, 0.4816, 0.7112], ["O", "2i", 0.1135, 0.7674, 0.2938], ["O", "2i", 0.2328, 0.0375, 0.2379], ["O", "2i", 0.2455, 0.4286, 0.4179], ["O", "2i", 0.2604, 0.6828, 0.8919], ["O", "2i", 0.3519, 0.4227, 0.2002], ["O", "2i", 0.3717, 0.6641, 0.6739], ["O", "2i", 0.3737, 0.9359, 0.9455], ["O", "2i", 0.4475, 0.7778, 0.471], ["O", "2i", 0.4989, 0.6697, 0.2001]], "relaxed_in": "r²SCAN", "starting_structure": "a measured one from the Crystallography Open Database"}, "values": {"host_band_gap_eV": 4.36, "stable_charges": [0, -1, -2], "further_charges_may_be_stable": true, "transition_levels": [{"charges": "0/-1", "above_valence_band_eV": null, "below_conduction_band_eV": null}, {"charges": "-1/-2", "above_valence_band_eV": 1.37, "below_conduction_band_eV": 2.99, "kind": "hole localised at the defect"}], "formation_energy_with_fermi_level_at_valence_band_top_eV": {"0": null, "-1": 3.92, "-2": 5.29}, "formation_energy_with_fermi_level_in_mid_gap_eV": 0.93, "growth_for_these_energies": {"favours_the_defect": "most", "chemical_potentials_from_elements_at_0_K_eV": {"Pb": -1.54}, "in_equilibrium_with": ["O₂ gas at 1000 K and 1 bar", "solid Pb₂B₂O₅ from the Materials Project", "solid PbB₄O₇ from the Materials Project"]}, "opposite_growth": {"chemical_potentials_from_elements_at_0_K_eV": {"Pb": 0.0}, "in_equilibrium_with": ["elemental Pb"], "adds_to_formation_energy_eV": 1.54}, "unpaired_electrons": {"-1": 1, "-2": 0}, "capture_of_a_carrier": {"charge_before": -1, "captures": "electron", "zero_phonon_line_eV": 2.99, "relaxation_energy_eV": 1.19, "mean_phonon_energy_meV": 96, "huang_rhys_factor": null, "classical_barrier_to_nonradiative_capture_eV": 0.69, "emission_peak_if_radiative_eV": 1.8, "emission_width_at_300_K_eV": 0.82}}, "ground_state": {"method": "r²SCAN", "program": "our DFT code", "energy_above_hull_meV_per_atom": 1, "magnetic_order": "none"}, "notes_on_the_results": {"notes": ["Charges from +2 to −2 were calculated, in a supercell of 111 atoms whose images lie 11.9 Å apart. There, at one mean-value k-point, away from Γ, VASP relaxed 38 defect structures with PBEsol, and then, with r²SCAN, the best at each charge that the defect held. A relaxation stops, often at its first step in the second functional, once it is predicted to gain under 4 meV more in the first or 8 meV in the second, and that gain is counted. One that runs out of steps may have up to 50 meV left. The size correction (after Kumagai and Oba) uses a static permittivity taken as 10.6 to 19.3 by axis. In our DFT code's perturbation theory with r²SCAN a polar vibration is too near zero in frequency to fix the permittivity, and that vibration is taken as real and very soft. Of three sites it is on the one that is lowest at a charge of −2, by 0.14 and 0.54 eV in PBEsol. Its other charges were started only there, and on another site its levels may differ.", "Aligned by the mean electrostatic potential, HSE06's valence-band top lies 0.52 eV below r²SCAN's, and its conduction-band bottom 0.23 eV above r²SCAN's, whose gap is 3.62 eV with the supercell's settings. These values leave out spin–orbit coupling, which narrows the ground state's gap by 0.22 eV. Unless it is said below, a deep level stays put while those edges move, so its depth changes by that edge's shift.", "The level (0/−1) isn't given: a further hole may well be held like the one before it, but this method can't show how deeply. At the level (−1/−2) the hole is localised on a single O (one with 1 B and 1 Pb neighbours). Its energy is taken from the orbital that it empties, in the distorted cell with that orbital filled, since r²SCAN would spread it out, and moves with the valence-band top from r²SCAN to HSE06. It isn't known whether the defect can turn positive.", "At a charge of −2, its 4 nearest O (at first 2.30 to 2.75 Å away) move by 0.1 to 0.3 Å outwards. At a charge of −1 the defect has the localised hole. 84% of its orbital is on one O. The O's bond to B, of 1.32 Å, lengthens by 0.04 Å, and its bond to Pb, of 2.53 Å, lengthens by 0.59 Å. The angle between those two bonds closes from 92° to 84°.", "At a charge of 0 it or the atoms near it can rearrange, but the best such structure that was found misses being stable by 0.52 eV where it comes nearest: one O atom nearby moves 1.6 Å, and then has 1 B at 1.42 Å and 1 O at 1.49 Å, while 2 other O atoms move 0.9 Å towards the site.", "These energies put the crystal 1 meV per atom above its competing phases of other formulas, which is within the functional's error, so it is taken as level with them, which narrows the chemical potentials' range or fixes them.", "At a charge of −1 the defect can capture an electron from the conduction-band bottom, which frees 2.99 eV. The atoms then move, by 5.6 amu^½ Å in mass-weighted distance, and give 1.19 eV to phonons, so the emission peaks at 1.80 eV. Of that relaxation, 0.35 eV is the correction for the cell's size, mostly for the ions' polarisation beyond it. The motion and its forces are only those within the cell. By the forces that set off that motion, the phonons' mean energy is 96 meV, and so the Huang–Rhys factor is 12. That makes the band 0.80 eV wide at half its height in the cold, and 0.82 eV at 300 K. The two states' parabolas cross 0.69 eV up, which is the classical barrier to capture without light. Any error in HSE06's gap passes into these energies. Stiff modes rule the phonons' mean energy, and far softer ones the atoms' motion, so that Huang–Rhys factor can't be trusted. The electron is taken from its band's edge, though by this method it first traps itself in this crystal, by 0.71 eV, which would lower the zero-phonon line by as much. In our tests in GaN, this method's emission peaks were 0.15 to 0.9 eV too low.", "At a charge of +2 at least one starting structure didn't settle, or rearranged the whole cell, and is left out. At a charge of 0 or above, the vacancy's holes can bond the anions around it in many ways. So further starting structures brought those anions together, or moved one towards the empty site. The most promising new structures, if any, were also relaxed in r²SCAN, and count where it finds them clearly lower. A still lower one isn't ruled out.", "These further numbers aren't settled. By r²SCAN's own states, at +2, +1, 0 and −2, without the trapped one, (+1/0) lies 0.39 eV above the valence-band top, and (0/−2) lies 0.48 eV above the valence-band top.", "By this method a hole also traps itself in the perfect crystal, by 0.44 eV, so no more than the rest of its depth binds it to the defect.", "These numbers aren't settled, and are only for information. With the Fermi level at the valence-band top, the formation energy came out at 3.82 eV or less at a charge of 0. A bound isn't a run's energy, but that of the next charge with a weakly bound carrier added.", "With the Fermi level at the valence-band top, the formation energy is 3.94 eV at a charge of +1. By these runs that charge is never stable, and in a larger cell the defect may not keep it.", "O₂ is taken as no richer than at 1000 K and 1 bar, and all else is at 0 K. With the Fermi level less than 1.72 eV below the conduction-band bottom its energy is below zero, so it would form until it had pushed the Fermi level back."]}, "run_times": {"this_property": ["Our DFT code, r²SCAN single point (37 atoms, 24 k-points): 6 s on 16 vCPUs (AMD EPYC).", "Our DFT code, HSE06 single point with band energies (37 atoms, 18 k-points, bands at 3 k-points): 3.5 min on 16 vCPUs (AMD EPYC).", "Our DFT code, r²SCAN single point with band energies (37 atoms, 48 k-points, bands at 4 k-points): 16 s on 16 vCPUs (AMD EPYC).", "Our DFT code, r²SCAN DFPT Γ-point phonons, permittivity and Born charges with their ground state (37 atoms, 24 k-points, further k-points of its own for the field's response): 2.1 min on 16 vCPUs (Intel Xeon).", "pydefect, finite-size charge corrections, 42 runs: 2 to 8 s each on 4 vCPUs (AMD EPYC), summing to 2.3 min.", "Its runs, timed or not, include those on the perfect crystal, and any on an element, but not those behind its hull of competing phases."]}}